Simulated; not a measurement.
{"formula": "K3SbO3", "space_group": "P2_13", "property": "band gap", "method": {"name": "HSE06, without phonons or spin–orbit coupling, but for the values that name the coupling", "program": "dft"}, "notes": ["HSE06's band edges were sought on its k-mesh, at points where the ground state's bands lie at or near their edges, and where its own levels pointed to a narrower gap. So a place that symmetry doesn't fix is usually taken from those bands, and is only rough.", "The change that spin–orbit coupling makes to the gap is from HSE06 made self-consistent with it.", "Coordinates of k are in the reciprocal axes of the conventional cell."], "structure": {"cell": {"a": 8.36}, "sites": [["K", "4a", 0.0238, 0.0238, 0.0238], ["K", "4a", 0.284, 0.284, 0.284], ["K", "4a", 0.7893, 0.7893, 0.7893], ["Sb", "4a", 0.5141, 0.5141, 0.5141], ["O", "12b", 0.0054, 0.2138, 0.4416]], "relaxed_in": "r²SCAN", "starting_structure": "a measured one from the Crystallography Open Database"}, "values": {"band_gap_eV": 4.41, "gap_type": "direct", "valence_top_at": "near k = (0.47, 0.47, 0.4)", "conduction_bottom_at": "near k = (0.47, 0.47, 0.4)", "least_direct_gap_eV": 4.41, "band_gap_with_spin_orbit_eV": 4.39, "least_direct_gap_with_spin_orbit_eV": 4.39}, "ground_state": {"method": "r²SCAN", "program": "dft", "energy_above_hull_meV_per_atom": 0, "band_gap_eV": 3.71, "band_gap_with_spin_orbit_eV": 3.7, "magnetic_order": "none"}, "notes_on_the_results": {"notes": ["The remaining notes are on the crystal's structure and ground state.", "An estimate puts this formula's other structure higher. It rests on a stored DFT result in the DFT code's r²SCAN+rVV10, shifted by a fit to the scale of the DFT code's r²SCAN. Only the shift depends on a structure that a learned potential relaxed."], "on_the_method": {"known_error": "In our tests on crystals other than halides to which it gave 4 to 6 eV, HSE06 missed 14 measured band gaps by 0.4 eV on average, nearly always too narrow, and 28 edges of absorption by as much, either way."}}, "run_times": {"this_property": ["HSE06 single point with band energies, 2 runs (28 atoms): 40 s (2×2×2 k-mesh, bands at 2 k-points) and 1.9 min (3×3×3 k-mesh, bands at 5 k-points) on 16 vCPUs (AMD EPYC).", "HSE06+SOC single point with band energies (28 atoms, 2×2×2 k-mesh, bands at 2 k-points): 2.9 min on 32 vCPUs (AMD EPYC).", "Together these used 2.3 vCPU-hours."]}}